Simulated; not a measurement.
{"formula": "TiCrMn2", "space_group": "P4/mmm", "property": "orbital make-up of the electronic states", "method": {"name": "r²SCAN, with Löwdin's projections of the states", "program": "our DFT code", "known_error": "In our tests on 61 crystals, our DFT code and VASP agreed within 0.05 eV on a centre and 1 point on a share nine times in ten, but another choice of orbitals often changes a share by 10 to 60% of itself, and typically moves a centre by 0.1 eV, or by 0.3 for an early metal's d and 0.7 for a metal's p."}, "notes": ["Our DFT code projects the states on free atoms' orbitals, made orthogonal by Löwdin's method, and our own script averages over energy, so counts and shares are approximate.", "A shell's centre is the mean energy of the middle 80% of its filled states, over all its element's atoms, and its marks are the means around their 10% and 90% points. Its count includes its share of the bonds, so a formally empty shell has one too.", "Energies are from the Fermi level, and states are counted down to −12 eV, or −17 for Ti 3d and Cr 3d. A shell may have gaps between its marks, so its centre is a mean and needn't be a level. Weight in a distant band can pull a mark far out, and the centre too.", "Densities of states are of both spins, and are converged to about 5%, except beside narrow peaks and in dips. Those at the Fermi level are averaged over about 0.1 eV, so beside a steep edge they take in its tail.", "The rest of the states lies in shells that aren't named, such as most elements' outer s, or in no orbital, as between the atoms. Most metals' empty p shells aren't projected on, so their neighbours' counts and shares take in part of that weight.", "The remaining notes are on the crystal's structure and ground state.", "r²SCAN puts the magnetic metals Cr, Fe and Co too low in energy beside many of their compounds, so one that has been made can seem unstable, most of all where that element is among its competing phases.", "r²SCAN can give a metal moments that are too large, or that the real one lacks, and can choose the wrong order.", "r²SCAN's large moments on Mn made several metals' volumes over 5% too large in our tests."], "values": {"filled_shells": {"Ti 3d": {"electrons_per_atom": 3.0, "centre_eV": -1.71, "lower_mark_eV": -3.6, "upper_mark_eV": -0.4}, "Cr 3d": {"electrons_per_atom": 5.0, "centre_eV": -2.71, "lower_mark_eV": -4.0, "upper_mark_eV": -1.3}, "Mn 3d": {"electrons_per_atom": 5.7, "centre_eV": -2.77, "lower_mark_eV": -3.9, "upper_mark_eV": -1.0}}, "states_at_the_fermi_level_per_eV_per_atom": 0.65, "mean_states_per_eV_per_atom_in_ranges_from_the_fermi_level": {"−1.5 to 0 eV": 0.78, "−0.3 to 0 eV": 0.7, "0 to 0.3 eV": 0.67, "0 to 1.5 eV": 1.12}, "shares_at_the_fermi_level_percent": {"Mn 3d": 36, "Ti 3d": 33, "Cr 3d": 15, "the rest": 16}, "states_at_the_fermi_level_per_eV_per_atom_of_its_element": {"Ti 3d": 0.84, "Cr 3d": 0.4, "Mn 3d": 0.47}}, "structure": {"cell": {"a": 3.004, "c": 6.338}, "sites": [["Ti", "1a", 0, 0, 0], ["Cr", "1b", 0, 0, 0.5], ["Mn", "2h", 0.5, 0.5, 0.2606]], "relaxed_in": "r²SCAN", "starting_structure": "a calculated one from the Alexandria database"}, "ground_state": {"method": "r²SCAN", "program": "our DFT code", "energy_above_hull_meV_per_atom": 5, "magnetic_order": "ferrimagnetic"}, "notes_on_the_results": {"notes": ["Within 1.5 eV of the Fermi level the density of states, per eV and atom and averaged over about 0.1 eV, is highest (1.58) at +1.05 eV. Within 1.5 eV of the Fermi level it is lowest (0.65) at −0.70 eV."]}, "run_times": {"this_property": ["Our DFT code, r²SCAN single point with density of states (4 atoms, 864 k-points, 5,324-point k-mesh for the density of states, spin-polarised): 52 s on 4 vCPUs (Intel Xeon)."]}}